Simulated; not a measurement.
{"formula": "TlAg2AuBr6", "space_group": "P1", "property": "Bader charges", "method": {"name": "r²SCAN+rVV10, with Bader's analysis of the density", "program": "our DFT code", "known_error": "In our tests on over 100 crystals, our DFT code's and VASP's mean charges of an element differed by 0.01 e in the median, and by about 0.3 e at most, in perchlorates, where our DFT code's match a calculation with all the electrons."}, "notes": ["Sites are numbered by element in the order of the structure's list, and are given only where an element's atoms differ by 0.05 e or more.", "A Bader charge is not an oxidation state: in a salt it's usually smaller, and in an alloy it also counts how the atoms share the space.", "Our own script averages the atoms' charges, and gives any maximum of the density on a bond between two like atoms of a non-metal or metalloid to those atoms.", "The values leave out spin–orbit coupling.", "The remaining notes are on the crystal's structure and ground state.", "r²SCAN+rVV10 puts Cu's and Ag's filled d levels too high, so such a compound's gap is typically 1 to 2 eV too narrow, and can close."], "caution": "The crystal's structure or ground state is in some doubt; see the notes after the results.", "structure": {"cell": {"a": 6.629, "b": 6.973, "c": 7.764, "alpha": 85.19, "beta": 71.78, "gamma": 63.3}, "sites": [["Tl", "1a", 0, 0, 0], ["Ag", "1a", 0.5631, 0.3058, 0.8061], ["Ag", "1a", 0.5033, 0.7463, 0.237], ["Au", "1a", 0.949, 0.6218, 0.5512], ["Br", "1a", 0.1499, 0.837, 0.578], ["Br", "1a", 0.1595, 0.346, 0.7348], ["Br", "1a", 0.5476, 0.9184, 0.9164], ["Br", "1a", 0.4411, 0.4239, 0.1497], ["Br", "1a", 0.7081, 0.9125, 0.3897], ["Br", "1a", 0.7838, 0.3916, 0.4874]], "relaxed_in": "r²SCAN+rVV10", "starting_structure": "a calculated one from the Alexandria database"}, "values": {"mean_charges_e": {"Tl": 0.7, "Ag": 0.51, "Au": 0.54, "Br": -0.38}, "charges_of_unlike_sites_e": {"Br1": -0.31, "Br2": -0.3, "Br3": -0.54, "Br4": -0.53, "Br5": -0.3, "Br6": -0.27}, "mean_basin_volumes_Å3": {"Tl": 33.0, "Ag": 23.0, "Au": 21.1, "Br": 33.3}}, "ground_state": {"method": "r²SCAN+rVV10", "program": "our DFT code", "energy_above_hull_meV_per_atom": 71, "magnetic_order": "none"}, "notes_on_the_results": {"notes": ["The remaining notes are on the crystal's structure and ground state.", "The crystal's relaxation moved far from the starting structure."]}, "run_times": {"this_property": ["Our DFT code, r²SCAN+rVV10 single point with Bader charges (10 atoms, 140 k-points): 36 s on 16 vCPUs (Intel Xeon)."]}}